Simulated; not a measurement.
{"formula": "GdRu2Al10", "space_group": "Cmcm", "property": "altermagnetism and spin splitting", "method": {"name": "r²SCAN", "program": "dft", "known_error": "Its classing of a given order agreed with a second analysis for all 137 antiferromagnets in our tests, so it is as sure as the calculated order and structure."}, "notes": ["The remaining notes are on the crystal's structure and ground state.", "r²SCAN can choose the wrong magnetic order in a metal."], "structure": {"cell": {"a": 9.032, "b": 10.213, "c": 9.096}, "sites": [["Gd", "4c", 0, 0.1258, 0.25], ["Ru", "8d", 0.25, 0.25, 0], ["Al", "8e", 0.2263, 0, 0], ["Al", "8f", 0, 0.1587, 0.6004], ["Al", "8f", 0, 0.377, 0.0503], ["Al", "8g", 0.1497, 0.6304, 0.25], ["Al", "8g", 0.2258, 0.3646, 0.25]], "relaxed_in": "r²SCAN", "starting_structure": "a calculated one from the Materials Project"}, "values": {"is_altermagnet": false, "largest_spin_moment_within_a_sphere_μB": 7.14}, "ground_state": {"method": "r²SCAN", "program": "dft", "energy_above_hull_meV_per_atom": 0, "magnetic_order": "antiferromagnetic"}, "notes_on_the_results": {"notes": ["In the calculated order, spins are opposed in all of the Gd–Gd pairs at 5.22 Å and in all at 6.82 Å. The real crystal's pattern can be another.", "It isn't an altermagnet, since a translation takes one spin's atoms to the other's, which makes the two spins' bands the same at every k-point. None of the orders that were searched is one."]}}